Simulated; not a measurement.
{"material": "amorphous Mg₀.₉Al₀.₁O₁.₀₅ on monolayer MoS₂", "family": "amorphous insulators on monolayer channels", "design": {"channel": "MoS2", "host": "Mg", "guest": "Al", "share": 0.1, "nitrogen": 0}, "what": "one cell of amorphous Mg₀.₉Al₀.₁O₁.₀₅", "formula": "Al6Mg58O67", "method": "Quenched from the melt with the learned potential PET-MAD, which also gave the vibrations, and relaxed with its cell in r²SCAN (our DFT code). The gap with vibrations is from one snapshot, so its difference from the gap at rest is noisy. A gap is at Γ. It passes over one filled level for every 20 anions, and up to as many empty ones that are spread over fewer than ten atoms. The optical permittivity is from r²SCAN in VASP.", "check_against_measurements": {"summary": "This method failed its check, against 20 barriers for holes by photoemission on MoS₂ and WS₂ of one or more layers. A change of insulator was 1.31 eV off (root mean square), where 0.5 was allowed and predicting no change gives 1.28. The values were 1.0 eV off, and the worst, one each of TiO₂ and ZnO, 2.5 eV. Three changes of channel on silica were 0.95 eV off, against 0.57. Six conduction edges by internal photoemission were from 0.4 eV too low to 1.4 eV too high. These figures are from before hydrogen was tethered to the anions in the melt. The channel's gap, which the barrier for electrons subtracts, is unchecked, as are the density, the permittivity and the bonds.", "properties": {}}, "caveats": ["By our own rule, a cell is partly crystallised if its cations' strongest Bragg peak is over half a perfect crystal's. Glassy ones have 0.15 to 0.4 of it, and some lie between.", "The hybrid's gaps of these glasses can miss those of real films by about 2 eV either way. Silica's is 9.9 eV against a measured 8.9 (Afanas'ev and Stesmans, 2000)."], "quench_ps": 14.7, "partly_crystallised": false, "density_g_cm3": 2.924, "optical_permittivity_zz": 2.871, "gap_ev": {"r2scan": 3.3, "hse06": 4.273, "dielectric_dependent_pbe0": 5.932, "dielectric_dependent_pbe0_with_vibrations": 5.659}, "cations": {"Al": {"anions_around": 4.333, "median_bond_angstrom": 1.798}, "Mg": {"anions_around": 4.552, "median_bond_angstrom": 2.02}}, "largest_force_left_ev_angstrom": 0.034, "structure_from_learned_potential": {"lattice_angstrom": [[11.49, 0.0, 0.0], [0.0, 11.49, 0.0], [0.0, 0.0, 11.49]], "sites_fractional": [["Mg", 0.0704, 0.9754, 0.5353], ["Mg", 0.8594, 0.1016, 0.6713], ["Mg", 0.7339, 0.2935, 0.5187], ["Mg", 0.3728, 0.3703, 0.4005], ["O", 0.409, 0.3071, 0.5638], ["O", 0.0828, 0.4431, 0.9362], ["Al", 0.9872, 0.6456, 0.7205], ["O", 0.2815, 0.5039, 0.4353], ["O", 0.1406, 0.9634, 0.8713], ["O", 0.04, 0.2026, 0.8706], ["Mg", 0.5453, 0.8365, 0.9679], ["Mg", 0.2687, 0.2547, 0.6564], ["Mg", 0.0782, 0.9795, 0.0271], ["O", 0.1132, 0.4775, 0.2477], ["Mg", 0.2423, 0.7648, 0.6546], ["O", 0.9051, 0.2698, 0.6917], ["Mg", 0.0817, 0.8852, 0.308], ["Mg", 0.3958, 0.12, 0.8999], ["O", 0.9884, 0.2578, 0.3261], ["O", 0.3236, 0.6203, 0.6333], ["Mg", 0.8987, 0.5137, 0.9338], ["Mg", 0.2532, 0.5759, 0.2896], ["Mg", 0.1625, 0.2119, 0.984], ["O", 0.463, 0.4368, 0.7826], ["Mg", 0.8571, 0.9467, 0.131], ["Mg", 0.569, 0.225, 0.2659], ["Mg", 0.3595, 0.0129, 0.6621], ["O", 0.4778, 0.5819, 0.3288], ["O", 0.9413, 0.6901, 0.8815], ["O", 0.1861, 0.8519, 0.5149], ["Mg", 0.5023, 0.4963, 0.1846], ["Mg", 0.4935, 0.159, 0.5377], ["O", 0.4176, 0.9621, 0.971], ["O", 0.742, 0.6272, 0.9917], ["Mg", 0.5823, 0.917, 0.7102], ["O", 0.3688, 0.8614, 0.7287], ["O", 0.9343, 0.6383, 0.3828], ["O", 0.7074, 0.697, 0.453], ["O", 0.8276, 0.7677, 0.1747], ["Mg", 0.7248, 0.4172, 0.0795], ["O", 0.4428, 0.3421, 0.2452], ["O", 0.7045, 0.9267, 0.3359], ["O", 0.2869, 0.5631, 0.9032], ["O", 0.1904, 0.3865, 0.7153], ["O", 0.1267, 0.2992, 0.1227], ["Mg", 0.8704, 0.2311, 0.8703], ["Mg", 0.938, 0.0914, 0.3567], ["Mg", 0.0678, 0.7237, 0.4618], ["O", 0.7046, 0.9918, 0.0623], ["O", 0.0674, 0.3966, 0.4911], ["Mg", 0.771, 0.7067, 0.8265], ["Mg", 0.7836, 0.4183, 0.7296], ["Mg", 0.2907, 0.8844, 0.8807], ["O", 0.349, 0.6228, 0.1506], ["Al", 0.1047, 0.3602, 0.3475], ["Al", 0.3542, 0.6543, 0.0019], ["Mg", 0.9438, 0.5171, 0.5002], ["O", 0.509, 0.085, 0.183], ["O", 0.6872, 0.5697, 0.7584], ["Mg", 0.2097, 0.7783, 0.1553], ["O", 0.0609, 0.6135, 0.5853], ["Mg", 0.622, 0.1782, 0.774], ["O", 0.6653, 0.8494, 0.8418], ["O", 0.9671, 0.9676, 0.678], ["O", 0.9356, 0.0893, 0.1831], ["Al", 0.7046, 0.6789, 0.1324], ["Mg", 0.8529, 0.8612, 0.5856], ["O", 0.7699, 0.1051, 0.8142], ["O", 0.9373, 0.5024, 0.754], ["O", 0.1159, 0.7319, 0.7677], ["Mg", 0.6136, 0.8321, 0.4548], ["Mg", 0.6122, 0.9435, 0.1965], ["O", 0.787, 0.3753, 0.9035], ["Mg", 0.4492, 0.7378, 0.2584], ["Mg", 0.3624, 0.0029, 0.1321], ["O", 0.362, 0.0526, 0.4925], ["O", 0.2323, 0.2675, 0.3356], ["O", 0.3303, 0.8746, 0.2405], ["O", 0.2088, 0.0844, 0.0977], ["O", 0.6937, 0.9294, 0.5777], ["Mg", 0.6385, 0.5582, 0.3825], ["Mg", 0.2452, 0.4105, 0.8731], ["O", 0.6191, 0.193, 0.4285], ["Mg", 0.1153, 0.0906, 0.763], ["O", 0.8568, 0.7192, 0.6692], ["Mg", 0.6244, 0.1417, 0.058], ["Mg", 0.4006, 0.5994, 0.7772], ["O", 0.1059, 0.043, 0.3625], ["Mg", 0.878, 0.2606, 0.185], ["Mg", 0.1946, 0.5045, 0.5837], ["Mg", 0.3285, 0.8948, 0.4179], ["O", 0.1303, 0.1461, 0.5856], ["Mg", 0.0342, 0.3649, 0.7788], ["O", 0.9052, 0.4127, 0.1066], ["O", 0.1505, 0.7169, 0.3068], ["Mg", 0.4173, 0.6148, 0.4892], ["Al", 0.0578, 0.4402, 0.0943], ["O", 0.5788, 0.7789, 0.1402], ["Mg", 0.7101, 0.0487, 0.4523], ["Mg", 0.0157, 0.6198, 0.2438], ["Mg", 0.3022, 0.2859, 0.1604], ["O", 0.2472, 0.765, 0.9928], ["O", 0.705, 0.2588, 0.1605], ["O", 0.4549, 0.7871, 0.4359], ["Mg", 0.6068, 0.5557, 0.9053], ["Mg", 0.1022, 0.1526, 0.2186], ["Mg", 0.7161, 0.6032, 0.5965], ["O", 0.6396, 0.3069, 0.6633], ["Mg", 0.2253, 0.1338, 0.439], ["O", 0.3201, 0.2854, 0.9732], ["O", 0.5533, 0.5144, 0.5442], ["O", 0.9503, 0.877, 0.4347], ["O", 0.0435, 0.6108, 0.0782], ["O", 0.8512, 0.1396, 0.4989], ["Mg", 0.9454, 0.752, 0.0436], ["O", 0.0543, 0.861, 0.1452], ["O", 0.7909, 0.4532, 0.5332], ["O", 0.5563, 0.453, 0.0293], ["Al", 0.517, 0.4017, 0.6419], ["O", 0.6801, 0.5486, 0.2125], ["O", 0.2882, 0.1285, 0.7675], ["Mg", 0.7684, 0.9664, 0.9081], ["Mg", 0.1286, 0.6377, 0.9209], ["Mg", 0.4776, 0.3477, 0.9312], ["O", 0.5202, 0.0732, 0.6855], ["O", 0.9194, 0.9149, 0.9658], ["Mg", 0.0121, 0.8627, 0.82], ["Mg", 0.9937, 0.2545, 0.5437], ["O", 0.4804, 0.6815, 0.9182], ["O", 0.5449, 0.1956, 0.92], ["Mg", 0.8276, 0.7688, 0.3511]]}, "structure_after_r2scan": {"lattice_angstrom": [[11.237, -0.369, -0.09], [-0.369, 11.652, -0.068], [-0.09, -0.068, 11.477]], "sites_fractional": [["Mg", 0.0698, 0.9823, 0.5316], ["Mg", 0.8944, 0.1302, 0.7056], ["Mg", 0.7412, 0.3056, 0.54], ["Mg", 0.3791, 0.3837, 0.3889], ["O", 0.4115, 0.3193, 0.5562], ["O", 0.0902, 0.4039, 0.9349], ["Al", 0.9903, 0.6614, 0.7102], ["O", 0.2849, 0.5127, 0.4225], ["O", 0.1608, 0.9758, 0.879], ["O", 0.0232, 0.1994, 0.8378], ["Mg", 0.5597, 0.8457, 0.975], ["Mg", 0.2642, 0.2636, 0.6452], ["Mg", 0.0925, 0.9816, 0.0323], ["O", 0.0882, 0.4735, 0.2383], ["Mg", 0.2479, 0.7738, 0.6414], ["O", 0.8876, 0.2944, 0.6496], ["Mg", 0.1209, 0.8907, 0.2972], ["Mg", 0.3714, 0.1209, 0.9095], ["O", 0.9729, 0.2519, 0.3333], ["O", 0.3164, 0.6308, 0.6281], ["Mg", 0.8832, 0.5456, 0.9188], ["Mg", 0.2281, 0.5766, 0.2846], ["Mg", 0.1378, 0.2411, 0.9711], ["O", 0.4441, 0.4299, 0.7952], ["Mg", 0.8508, 0.9356, 0.1226], ["Mg", 0.5671, 0.2053, 0.2783], ["Mg", 0.3692, 0.0271, 0.6568], ["O", 0.5132, 0.5386, 0.3418], ["O", 0.9524, 0.7079, 0.8753], ["O", 0.1893, 0.8604, 0.5055], ["Mg", 0.5359, 0.4562, 0.1961], ["Mg", 0.5011, 0.1788, 0.5417], ["O", 0.4201, 0.9642, 0.9784], ["O", 0.7506, 0.6544, 0.9893], ["Mg", 0.5683, 0.9189, 0.7118], ["O", 0.3815, 0.876, 0.7216], ["O", 0.91, 0.6234, 0.3748], ["O", 0.7002, 0.6982, 0.4498], ["O", 0.8372, 0.769, 0.1821], ["Mg", 0.7303, 0.395, 0.0717], ["O", 0.4442, 0.3151, 0.2434], ["O", 0.7212, 0.9386, 0.3466], ["O", 0.281, 0.5675, 0.8971], ["O", 0.1909, 0.3939, 0.7028], ["O", 0.1186, 0.2907, 0.1304], ["Mg", 0.8745, 0.2602, 0.9234], ["Mg", 0.9103, 0.0255, 0.3609], ["Mg", 0.0554, 0.7302, 0.4522], ["O", 0.6898, 0.9724, 0.0584], ["O", 0.0621, 0.4015, 0.4822], ["Mg", 0.7741, 0.7309, 0.8241], ["Mg", 0.7804, 0.4314, 0.7328], ["Mg", 0.2973, 0.8782, 0.8764], ["O", 0.3401, 0.6329, 0.1576], ["Al", 0.0951, 0.3585, 0.3391], ["Al", 0.3555, 0.6533, 0.003], ["Mg", 0.9386, 0.5128, 0.4973], ["O", 0.5119, 0.0612, 0.201], ["O", 0.7043, 0.5793, 0.7707], ["Mg", 0.2166, 0.771, 0.154], ["O", 0.0571, 0.6218, 0.5757], ["Mg", 0.6264, 0.1878, 0.7834], ["O", 0.667, 0.8612, 0.8369], ["O", 0.9826, 0.9775, 0.6915], ["O", 0.92, 0.0728, 0.1918], ["Al", 0.7134, 0.6754, 0.1346], ["Mg", 0.8518, 0.883, 0.5947], ["O", 0.779, 0.1318, 0.8362], ["O", 0.9496, 0.5167, 0.7562], ["O", 0.1267, 0.7497, 0.7598], ["Mg", 0.6142, 0.8285, 0.4531], ["Mg", 0.6151, 0.932, 0.2105], ["O", 0.7818, 0.3956, 0.901], ["Mg", 0.474, 0.688, 0.2674], ["Mg", 0.3569, 0.0008, 0.1394], ["O", 0.3717, 0.0605, 0.486], ["O", 0.2247, 0.2737, 0.3381], ["O", 0.294, 0.894, 0.2519], ["O", 0.2145, 0.095, 0.111], ["O", 0.6804, 0.9149, 0.584], ["Mg", 0.7009, 0.5485, 0.3764], ["Mg", 0.2592, 0.4109, 0.8602], ["O", 0.6374, 0.197, 0.4396], ["Mg", 0.126, 0.0881, 0.7581], ["O", 0.8603, 0.7351, 0.6668], ["Mg", 0.604, 0.1187, 0.0607], ["Mg", 0.4055, 0.5982, 0.7652], ["O", 0.0965, 0.0418, 0.362], ["Mg", 0.8564, 0.2288, 0.2036], ["Mg", 0.1898, 0.5111, 0.572], ["Mg", 0.3407, 0.8974, 0.416], ["O", 0.1338, 0.152, 0.5774], ["Mg", 0.0294, 0.3706, 0.7588], ["O", 0.8994, 0.3421, 0.0856], ["O", 0.132, 0.7093, 0.2971], ["Mg", 0.4237, 0.612, 0.4933], ["Al", 0.0431, 0.4196, 0.0858], ["O", 0.588, 0.7631, 0.1582], ["Mg", 0.7051, 0.0503, 0.4835], ["Mg", 0.9899, 0.6112, 0.2321], ["Mg", 0.2918, 0.2623, 0.1574], ["O", 0.2501, 0.7608, 0.9906], ["O", 0.6882, 0.2458, 0.1603], ["O", 0.4525, 0.7743, 0.4153], ["Mg", 0.6118, 0.5627, 0.9126], ["Mg", 0.0837, 0.1495, 0.2278], ["Mg", 0.7038, 0.6178, 0.6032], ["O", 0.6321, 0.3224, 0.6747], ["Mg", 0.2305, 0.1348, 0.4311], ["O", 0.3125, 0.282, 0.9713], ["O", 0.5338, 0.5474, 0.6039], ["O", 0.9488, 0.8697, 0.4413], ["O", 0.0027, 0.5801, 0.0592], ["O", 0.8725, 0.0943, 0.5169], ["Mg", 0.9447, 0.7535, 0.0399], ["O", 0.0658, 0.8538, 0.1342], ["O", 0.7681, 0.4713, 0.5204], ["O", 0.5645, 0.4511, 0.0316], ["Al", 0.5086, 0.4093, 0.6561], ["O", 0.7112, 0.5375, 0.2015], ["O", 0.2984, 0.1406, 0.7542], ["Mg", 0.7734, 0.9821, 0.9054], ["Mg", 0.1299, 0.6468, 0.9057], ["Mg", 0.4768, 0.3407, 0.9376], ["O", 0.5397, 0.0818, 0.6743], ["O", 0.921, 0.9215, 0.9643], ["Mg", 0.0219, 0.8716, 0.8226], ["Mg", 0.9907, 0.2397, 0.5131], ["O", 0.4873, 0.6845, 0.9239], ["O", 0.5364, 0.1909, 0.9255], ["Mg", 0.8287, 0.7688, 0.3573]]}, "run_times": ["r²SCAN and HSE06 on the channel in our DFT code, 2 runs (3 to 12 atoms): 8 to 30 s each on 16 vCPUs (AMD EPYC, Intel Xeon).", "melt, quench and vibrations of the glass with PET-MAD, 6 runs (131 atoms): 1,140 to 2,102 s each on 4 vCPUs (AMD EPYC, Intel Xeon).", "r²SCAN relaxation of the glass in our DFT code, 6 runs (131 atoms): 103 to 447 s each on 16 vCPUs (AMD EPYC, Intel Xeon).", "levels of the glass in our DFT code, once with HSE06 and twice with dielectric-dependent PBE0, 6 runs (131 atoms): 285 to 595 s each on 16 vCPUs (AMD EPYC).", "melt and quench of the film with PET-MAD, 16 runs (166 atoms): 1,147 to 3,192 s each on 4 vCPUs (AMD EPYC, Intel Xeon).", "relaxation of the sheet on the film with PET-MAD and D3, 16 runs (202 atoms): 374 to 704 s each on 4 vCPUs (AMD EPYC, Intel Xeon).", "r²SCAN+rVV10 relaxation of the stack in our DFT code, 16 runs (202 atoms): 73 to 170 s each on 16 vCPUs (AMD EPYC, Intel Xeon)."]}